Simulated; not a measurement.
{"formula": "BaAgZnGa2", "space_group": "I-4m2", "property": "relaxed structure and formation energy", "method": {"name": "r²SCAN", "program": "dft", "known_error": "On alloys and other crystals with few anions or none in our tests, it missed measured formation enthalpies by 0.05 eV per atom and volumes by 1.5% on average. Its competing phases and elements may have used any of our builds. Put on one zero, their energies agreed within 0.13 meV per atom in nine of ten, but about one magnetic run in fifty ended in another state."}, "notes": ["A learned potential took the relaxation's first steps, and DFT finished it. No distortion of lower symmetry was looked for, except any that an order of spins or orbitals brings, so the crystal may be unstable against one.", "The hull is built from a list of measured and predicted phases of these elements, in the same method. Most of those were relaxed by a learned potential and then loosely by DFT, which in a few left the potential's cell as it was.", "In our tests the cohesive energies of 22 transition metals missed by 0.4 eV per atom on average, and a compound carries its elements' errors in proportion.", "The states at the Fermi level are averaged over about 0.1 eV.", "The formation energy is relative to bcc Ba, fcc Ag, hcp Zn and α-Ga.", "Our list of phases has no other structure of this formula, so none was compared."], "structure": {"cell": {"a": 4.67, "c": 10.404}, "sites": [["Ba", "2a", 0, 0, 0], ["Ag", "2c", 0, 0.5, 0.25], ["Zn", "2d", 0, 0.5, 0.75], ["Ga", "4e", 0, 0, 0.3751]], "relaxed_in": "r²SCAN", "before_relaxation": {"source": "a calculated one from the Alexandria database", "space_group": "I-4m2", "cell": {"a": 4.71, "c": 10.566}, "sites": [["Ba", "2a", 0, 0, 0], ["Ag", "2c", 0, 0.5, 0.25], ["Zn", "2d", 0, 0.5, 0.75], ["Ga", "4e", 0, 0, 0.3754]]}}, "values": {"formation_energy_eV_per_atom": -0.347, "energy_above_hull_meV_per_atom": 39, "cohesive_energy_eV_per_atom": 2.76, "band_gap_eV": 0.0, "states_at_fermi_level_per_eV_per_atom": 0.53, "unenhanced_sommerfeld_coefficient_mJ_per_K2_per_mol_of_atoms": 1.26, "density_g_per_cm3": 6.59, "volume_Å3_per_atom": 22.69, "magnetic_order": "none", "dimensions_of_bonding": 3, "is_polar": false, "nearest_neighbours_Å": {"Ga–Ga": 2.6, "Ag–Ga": 2.67, "Zn–Ga": 2.67, "Ba–Ag": 3.5}, "neighbours": {"Ba": "4 Ag at 3.50 Å, 4 Zn at 3.50 Å and 8 Ga at 3.55 Å", "Ag": "4 Ga at 2.67 Å, 4 Zn at 3.30 Å and 4 Ba at 3.50 Å", "Zn": "4 Ga at 2.67 Å, 4 Ag at 3.30 Å and 4 Ba at 3.50 Å", "Ga": "1 Ga at 2.60 Å, 2 Ag at 2.67 Å, 2 Zn at 2.67 Å and 4 Ba at 3.55 Å"}, "lowest_mixture_of_other_formulas": [{"formula": "BaAg3Zn2", "space_group": "Cmcm", "share_of_atoms": 0.4, "formation_energy_eV_per_atom": -0.225, "structure_is_from": "OQMD"}, {"formula": "BaGa4", "space_group": "I4/mmm", "share_of_atoms": 0.359, "formation_energy_eV_per_atom": -0.509, "structure_is_from": "the Materials Project"}, {"formula": "BaGa2", "space_group": "P6/mmm", "share_of_atoms": 0.169, "formation_energy_eV_per_atom": -0.577, "structure_is_from": "the Materials Project"}, {"formula": "BaZn13", "space_group": "Fm-3c", "share_of_atoms": 0.072, "formation_energy_eV_per_atom": -0.216, "structure_is_from": "the Materials Project"}], "energy_above_that_mixture_meV_per_atom": 39}, "notes_on_the_results": {"notes": ["No lower state came from starting with parallel spins."]}, "run_times": {"relaxation_and_ground_state": ["The learned potential PET-MAD, first guess at the structure, which DFT may not use (5 atoms): 10 s on 4 vCPUs (AMD EPYC).", "r²SCAN single point, 5 runs (5 atoms): from 8 s (75 k-points, spin-polarised) to 16 s (288 k-points, spin-polarised, light settings) on 4 vCPUs (AMD EPYC), summing to 60 s.", "r²SCAN relaxation (5 atoms, 400 k-points, 5 steps): 19 s on 4 vCPUs (AMD EPYC).", "r²SCAN single point with band energies (5 atoms, 400 k-points, bands at 199 k-points): 34 s on 4 vCPUs (AMD EPYC).", "Together these used 8.2 vCPU-minutes."]}}